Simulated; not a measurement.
{"formula": "Eu3GdV4O16", "space_group": "C222", "property": "effective masses", "method": {"name": "r²SCAN without spin–orbit coupling or phonons, as the bare bands' conductivity masses, averaged over each edge's carriers at 300 K", "program": "The DFT code and BoltzTraP2 26.3.1"}, "notes": ["A carrier's mass is the harmonic mean over directions.", "The distance to the next band is the least at one k-point, among the states within 0.1 eV of the edge.", "A density-of-states mass is that of one band with both spins which would hold as many carriers.", "Spin–orbit coupling on its heavy atoms can change the masses markedly.", "The moments are held in their order, which a real crystal may have lost at 300 K. Another order, even of nearly the same energy, can halve or double a heavy mass.", "Values are capped at 50 mₑ. A heavier mass is only rough, and the interpolation's noise can make it far too light.", "The calculated cell is nearly 2 copies of a smaller one. That folds the bands, so the next band can be the same one, brought from another wavevector.", "The remaining notes are on the crystal's structure and ground state.", "r²SCAN puts Eu's filled 4f levels too high, which narrows the gap of a compound of divalent Eu or closes it, and its volume can be 5% too small. It also binds trivalent Eu too weakly, by about 0.6 eV for each Eu atom beyond its usual error, in our test against measurement.", "Beside the open 4f shell of trivalent Ce, Eu or Yb, the gap in r²SCAN usually opens at the 4f levels, and was 4 to 8 times too narrow in our tests on five oxides.", "r²SCAN can choose the wrong magnetic order, or give one to a crystal that really has none."], "caution": "Some of these results are doubtful; see the notes after them.", "values": {"electron_mass_mₑ": 32, "electron_masses_by_direction_mₑ": {"along a": 11, "along b": "over 50", "along c": "over 50"}, "electron_density_of_states_mass_mₑ": 14, "effective_density_of_conduction_states_at_300_K_per_cm3": 1.3e+21, "distance_to_the_next_conduction_band_of_its_spin_eV": 0.0, "distance_to_the_conduction_bottom_of_the_other_spin_eV": 2.6, "hole_mass_mₑ": 12, "hole_masses_by_direction_mₑ": {"along b": 8.8, "along a": 11, "along c": 22}, "hole_density_of_states_mass_mₑ": 9.6, "effective_density_of_valence_states_at_300_K_per_cm3": 7.5e+20, "distance_to_the_next_valence_band_of_its_spin_eV": 0.0, "distance_to_the_valence_top_of_the_other_spin_eV": 0.28}, "structure": {"cell": {"a": 6.355, "b": 10.274, "c": 10.2}, "sites": [["Eu", "2a", 0, 0, 0], ["Eu", "4k", 0.25, 0.25, 0.2505], ["Gd", "2c", 0.5, 0, 0.5], ["V", "2b", 0, 0.5, 0], ["V", "2d", 0, 0, 0.5], ["V", "4k", 0.25, 0.25, 0.7495], ["O", "8l", 0.0799, 0.3408, 0.6576], ["O", "8l", 0.078, 0.1605, 0.8413], ["O", "8l", 0.1715, 0.4102, 0.0919], ["O", "8l", 0.1722, 0.0902, 0.4089]], "relaxed_in": "r²SCAN", "starting_structure": "a guess, made by putting other elements into another crystal's structure, and relaxing or resizing it with learned potentials"}, "ground_state": {"method": "r²SCAN", "program": "dft", "energy_above_hull_meV_per_atom": 0, "magnetic_order": "ferrimagnetic", "kind_of_order_is_decided_in_this_method": false}, "notes_on_the_results": {"notes": ["Electrons: 11.4 mₑ along a, 190 along b and 470 along c, with a harmonic mean of 31.5. Their density-of-states mass, that of one band with both spins which would hold as many carriers as all their valleys do, is 13.8 mₑ. At the edge's own wavevector, the next band of its spin lies 0.06 eV higher. Among the states within 0.1 eV of the edge, that vertical distance falls to zero. The other spin's edge lies about 2.60 eV higher.", "The gap of these bands, 0.58 eV, is well under HSE06's, 3.46, so their edges may be other states than the real ones, or have other shapes.", "The remaining notes are on the crystal's structure and ground state.", "Its Eu has a moment of about 6 μB, which marks it as trivalent, or nearly so. The real trivalent ion has no moment in its ground state, since its orbital moment, which is left out here, cancels its spin. r²SCAN also puts its one empty majority-spin 4f level at or just above the Fermi level, which closes any real gap or makes it far too narrow.", "The magnetic order is undecided, since the lowest states are too close to rank with confidence."], "on_the_method": {"known_error": "We have no test on magnets or on bands as narrow as its electrons' and holes', whose masses depend strongly on the functional, and whose real carriers often hop as small polarons."}}, "run_times": {"this_property": ["r²SCAN single point with band energies, 8 runs (24 atoms, 144 k-points, spin-polarised): from 26 s (bands at 1 k-point) to 3.6 min (bands at 160 k-points) on 16 vCPUs, summing to 18 min.", "BoltzTraP2, band interpolation and Boltzmann transport (24 atoms, 19 bands, 232 irreducible k-points): 6 s on 4 vCPUs (AMD EPYC).", "Together these used 4.9 vCPU-hours."]}}